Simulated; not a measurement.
{"formula": "Sr3Co(CN)3", "space_group": "P6_3/m", "property": "barrier to an ion's migration", "of": {"ion": "Sr", "charge": 2, "mechanism": "interstitial", "path": "the easiest"}, "method": {"name": "HSE06 in a supercell, on paths from nudged elastic bands in the learned potential PET-MAD", "program": "The DFT code, with UPET 0.3.1 and ASE 3.30 for the paths", "known_error": "In our tests on 21 barriers of charged defects in insulators, nearly all of them vacancies, HSE06 missed the measured one by 0.16 eV on average and was too low in 17, where r²SCAN missed by 0.13 eV."}, "notes": ["The barrier is the least energy, above the lowest form of one isolated interstitial, at which the hops that were found join into an endless path. The energy to make the interstitial, its binding to other defects, and zero-point motion are left out.", "The potential's own figures, the hops' lengths and the size corrections come from structures that the learned potential PET-MAD relaxed and DFT didn't. The potential was trained on r²SCAN, and has no notion of charge.", "Each energy has its own size correction, for the strain between the defect and its periodic copies, which the potential finds in a cell of 240 atoms.", "HSE06 samples the supercell's whole zone with one special k-point.", "The search follows a limited number of forms and hops, and can miss a lower path.", "Fixed settings of the search for hops, unless a run says otherwise: BFGS relaxes the defect's forms to 0.015 eV/Å or for 150 steps, whichever comes first. Each hop is first relaxed halfway along, in up to 5 of the roomiest ways past the atoms in between. Only hops that may bear on a barrier, and a few more, get a band, by one of those ways. Another way gets one only if its middle lies below that band's top, so a lower way can be missed. A band starts with 5 to 9 images between its ends, and has springs of 1 eV/Å² and the improved tangent. FIRE moves it to 0.3 eV/Å or for 25 steps, and then, with its top image climbing and looser limits for the others, to 0.04 eV/Å or for 80 steps. A band that passes a resting place is split there. A top image that hasn't settled is then moved on its own, by BFGS. A hop is given up if its ends relax to other places, if over 0.12 eV/Å is left on its top image, or if an atom jumps over 2.2 Å between images. In a larger cell BFGS relaxes each form and saddle to 0.01 eV/Å or for 110 steps, with a saddle kept from moving along its unstable mode, or along its band if none is found. It counts as lost there if its fastest atom's distance to one of its 4 nearest neighbours changes by over 0.3 Å. Any band still running 120 minutes into the search is stopped, and so is any relaxation at 180 minutes.", "Fixed settings of the denser bands in PET-MAD: up to 12 hops that still have no saddle, and may decide the easiest path or the barrier that was asked for, get such bands from two starts, and keep the lower. Those have 7 to 35 images between their ends, whatever number the run has set, and springs of 5 eV/Å². FIRE moves them whole for up to 250 steps, and only then do their top images climb, by BFGS. They are given up 220 minutes into the search, and in this potential the search's other two limits on time are 180 minutes longer than usual.", "Fixed settings of DFT's correction of a hop: it takes up to 10 quasi-Newton steps, which start from the potential's force constants and move no atom over 0.2 Å. They end once the next is predicted to change the energy by under 0.02 eV, or 0.06 after the last that is allowed, and that change is added. A saddle whose first forces reach 0.15 eV/Å (rms) is also tested by a step off it, if any step is left. HSE06 takes its own such steps after the semilocal functional's, from that one's geometry and force constants wherever it has settled the cell.", "The remaining notes are on the crystal's structure and ground state.", "The gap in r²SCAN is typically 20 to 30% too narrow, by our tests."], "structure": {"cell": {"a": 8.68, "c": 5.389}, "sites": [["Sr", "6h", 0.372, 0.0655, 0.25], ["Co", "2c", "1/3", "2/3", 0.25], ["C", "6h", 0.1492, 0.6957, 0.25], ["N", "6h", 0.0236, 0.7248, 0.25]], "relaxed_in": "r²SCAN", "starting_structure": "a calculated one from the Materials Project"}, "values": {"barrier_eV": 0.87, "path_crosses_the_crystal": "along c", "hops_calculated_in_DFT": [{"between": "two like interstitial sites", "length_Å": 2.69, "direction": "along c", "saddle_above_the_lowest_form_eV": 0.87}], "neighbours_of_the_moving_ion": {"at_the_limiting_saddle": "3 N at 2.43 to 2.49 Å, 2 more N at 3.10 Å and 3 C at 3.25 to 3.53 Å", "nearest_other_atom_there": "Sr at 3.33 Å", "nearest_N_there_had_they_not_moved": "2.30 to 2.77 Å"}, "size_correction_in_the_barrier_eV": -0.1, "by_the_learned_potential_alone": {"barrier_eV": 0.87, "energies_along_the_limiting_hop_without_size_correction_eV": [0.0, 0.28, 0.74, 0.97, 0.81, 0.41, 0.16], "limiting_hop_bows_by_Å": 0.4}}, "ground_state": {"method": "r²SCAN", "program": "dft", "energy_above_hull_meV_per_atom": 0, "magnetic_order": "none"}, "notes_on_the_results": {"notes": ["The supercell has 60 atoms and repeats every 10.2 Å, with the crystal's lattice held. The interstitial is made by adding Sr²⁺, against a uniform background charge, so no polaron goes with it. The lattice is r²SCAN's, and HSE06's own could give another barrier. The potential has no notion of charge, so its own energies may be those of another charge.", "As the potential relaxes it, without DFT, the interstitial is at (0.00, 0.00, 0.00), with 6 N at 2.57 Å, 6 C at 3.58 Å and 6 Sr at 3.51 Å.", "For comparison, r²SCAN by the DFT code puts the limiting saddle 0.88 eV above the same form of the interstitial, with the same correction for the cell's size, where HSE06 has 0.87.", "The cells have no spin, as the ground state has none, though HSE06 might favour one on Co, above all beside the interstitial.", "On the interstitial as r²SCAN had relaxed it, HSE06 found forces of 0.33 eV/Å (rms), and took 1 step, which moved atoms by up to 0.08 Å. On the saddle as r²SCAN had relaxed it, HSE06 found forces of 0.33 eV/Å (rms), and took 1 step, which moved atoms by up to 0.07 Å.", "In the supercell the potential has 0.97 eV for the saddle that limits its own easiest path, and on the same structures, with no atom moved, a second potential, PET-OMat, has 0.82 eV."]}, "run_times": {"this_property": ["HSE06 single point, 6 runs: from 23 s (20 atoms, 36 k-points) to 46 s (61 atoms, 1 k-point, charged cell) on 16 vCPUs (AMD EPYC), summing to 3.7 min.", "r²SCAN single point, 8 runs: from 11 s (20 atoms, 36 k-points) to 23 s (61 atoms, 1 k-point, charged cell) on 4 vCPUs (AMD EPYC), summing to 2.7 min.", "The learned potential PET-MAD, relaxations and nudged elastic bands for an interstitial's hops, then single points of the smaller cell in PET-OMat (61 atoms, at least 1 path, minima and saddles relaxed again with 241 atoms): 3.2 min on 16 vCPUs (AMD EPYC).", "The learned potential PET-MAD, finite-difference Hessian to precondition DFT's steps, 2 runs (61 atoms): 86 to 89 s each on 4 vCPUs (AMD EPYC).", "Together these used 2.2 vCPU-hours."]}}